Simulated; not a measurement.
{"formula": "Mg5Au4Ga4", "space_group": "I4/m", "property": "relaxed structure and formation energy", "method": {"name": "r²SCAN", "program": "our DFT code", "known_error": "On alloys and other crystals with few anions or none in our tests, it missed measured formation enthalpies by 0.05 eV per atom and volumes by 1.5% on average. Its competing phases and elements may have used any of our builds. Put on one zero, their energies agreed within 0.13 meV per atom in nine of ten, but about one magnetic run in fifty ended in another state."}, "notes": ["A learned potential took the relaxation's first steps, and DFT finished it. No distortion of lower symmetry was looked for, except any that an order of spins or orbitals brings, so the crystal may be unstable against one.", "The values with spin–orbit coupling rest on a further run, with no atom moved. All the others leave it out. In our tests on six compounds, our DFT code and VASP differed by 0.01 eV per atom on average in the coupling's effect on the formation energy.", "The hull is built from a list of measured and predicted phases of these elements, in the same method. Most of those were relaxed by a learned potential and then loosely by DFT, which in a few left the potential's cell as it was.", "In our tests the cohesive energies of 22 transition metals missed by 0.4 eV per atom on average, and a compound carries its elements' errors in proportion.", "The states at the Fermi level are averaged over about 0.1 eV.", "A label such as Mg1 counts that element's sites, in the structure's order.", "The formation energy is relative to hcp Mg, fcc Au and α-Ga.", "Our list of phases has no other structure of this formula, so none was compared."], "values": {"formation_energy_eV_per_atom": -0.356, "energy_above_hull_meV_per_atom": 78, "cohesive_energy_eV_per_atom": 2.94, "band_gap_eV": 0.0, "states_at_fermi_level_per_eV_per_atom": 0.32, "unenhanced_sommerfeld_coefficient_mJ_per_K2_per_mol_of_atoms": 0.75, "density_g_per_cm3": 8.17, "volume_Å3_per_atom": 18.58, "magnetic_order": "none", "formation_energy_with_spin_orbit_eV_per_atom": -0.371, "band_gap_with_spin_orbit_eV": 0.0, "states_at_fermi_level_with_spin_orbit_per_eV_per_atom": 0.3, "dimensions_of_bonding": 3, "is_polar": false, "nearest_neighbours_Å": {"Au–Ga": 2.66, "Mg–Au": 2.7}, "neighbours": {"Mg1": "4 Au at 2.70 Å and 8 Mg at 3.33 Å [distorted cuboctahedron]", "Mg2": "5 Au (2 at 2.79, 2 at 2.94 and 1 at 2.95 Å), 4 Ga (2 at 3.09, 1 at 3.17 and 1 at 3.20 Å) and 4 Mg (2 at 3.33 and 2 at 3.45 Å)", "Au": "3 Ga (2 at 2.66 and 1 at 2.69 Å) and 6 Mg at 2.70 to 2.95 Å", "Ga": "3 Au (2 at 2.66 and 1 at 2.69 Å), 5 Ga (4 at 2.88 and 1 at 2.95 Å) and 4 Mg (2 at 3.09, 1 at 3.17 and 1 at 3.20 Å) [distorted cuboctahedron]"}, "shortest_distances_of_other_pairs_Å": {"Au–Au": 3.83}, "lowest_mixture_of_other_formulas": [{"formula": "MgAuGa", "space_group": "P-62m", "share_of_atoms": 0.725, "formation_energy_eV_per_atom": -0.447, "structure_is_from": "the Materials Project"}, {"formula": "Mg5Au3", "space_group": "I4/mcm", "share_of_atoms": 0.176, "formation_energy_eV_per_atom": -0.542, "structure_is_from": "Alexandria"}, {"formula": "MgGa2", "space_group": "P6_3/mmc", "share_of_atoms": 0.099, "formation_energy_eV_per_atom": -0.149, "structure_is_from": "the Materials Project"}], "energy_above_that_mixture_meV_per_atom": 78}, "structure": {"cell": {"a": 11.004, "c": 3.991}, "sites": [["Mg", "2a", 0, 0, 0], ["Mg", "8h", 0.2964, 0.3693, 0], ["Au", "8h", 0.0626, 0.2377, 0], ["Ga", "8h", 0.1043, 0.5839, 0]], "relaxed_in": "r²SCAN", "before_relaxation": {"source": "a calculated one from the Alexandria database", "space_group": "I4/m", "cell": {"a": 10.902, "c": 4.222}, "sites": [["Mg", "2a", 0, 0, 0], ["Mg", "8h", 0.2992, 0.3723, 0], ["Au", "8h", 0.068, 0.2382, 0], ["Ga", "8h", 0.1073, 0.5849, 0]]}}, "notes_on_the_results": {"notes": ["No lower state came from starting with parallel spins."]}, "run_times": {"relaxation_and_ground_state": ["The learned potential PET-MAD, first guess at the structure, which DFT may not use (13 atoms): 11 s on 4 vCPUs (AMD EPYC).", "Our DFT code, r²SCAN single point, 2 runs (13 atoms): 14 s (160 k-points, light settings) and 15 s (48 k-points, spin-polarised) on 4 vCPUs (Intel Xeon).", "Our DFT code, r²SCAN single point, 3 runs (13 atoms): from 7 s (375 k-points) to 10 s (160 k-points, spin-polarised, light settings) on 16 vCPUs (AMD EPYC), summing to 25 s.", "Our DFT code, r²SCAN relaxation (13 atoms, 160 k-points, 5 steps): 16 s on 16 vCPUs (Intel Xeon).", "Our DFT code, r²SCAN single point with band energies (13 atoms, 180 k-points, bands at 166 k-points): 23 s on 16 vCPUs (Intel Xeon).", "Our DFT code, r²SCAN single point with density of states (13 atoms, 81 k-points, 648-point k-mesh for the density of states): 15 s on 16 vCPUs (AMD EPYC).", "Our DFT code, r²SCAN+SOC single point with density of states (13 atoms, 81 k-points, 648-point k-mesh for the density of states): 19 s on 16 vCPUs (AMD EPYC).", "Together these used 29 vCPU-minutes."]}}